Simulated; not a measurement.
{"formula": "In(IO3)2(OH)·H2O", "space_group": "P-1", "property": "band gap", "method": {"name": "HSE06, without phonons or spin–orbit coupling, but for the values that name the coupling", "program": "dft"}, "notes": ["HSE06's band edges were sought on its k-mesh, at points where the ground state's bands lie at or near their edges, and where its own levels pointed to a narrower gap. So a place that symmetry doesn't fix is usually taken from those bands, and is only rough.", "The change that spin–orbit coupling makes to the gap is from HSE06 made self-consistent with it.", "Coordinates of k are in the reciprocal axes of the conventional cell."], "values": {"band_gap_eV": 4.99, "gap_type": "indirect", "valence_top_at": "zone-boundary point k = (0, 0.5, 0)", "conduction_bottom_at": "near k = (0.23, −0.16, 0.51)", "least_direct_gap_eV": 5.16, "least_direct_gap_at": "near k = (0.23, −0.16, 0.51)", "band_gap_with_spin_orbit_eV": 4.94, "least_direct_gap_with_spin_orbit_eV": 5.11}, "structure": {"cell": {"a": 6.632, "b": 7.277, "c": 7.666, "alpha": 101.12, "beta": 92.41, "gamma": 105.11}, "sites": [["In", "1a", 0, 0, 0], ["In", "1b", 0, 0, 0.5], ["H", "2i", 0.0243, 0.2523, 0.2977], ["H", "2i", 0.1867, 0.5438, 0.4493], ["H", "2i", 0.2384, 0.517, 0.2555], ["I", "2i", 0.2812, 0.4415, 0.8358], ["I", "2i", 0.4831, 0.0229, 0.2629], ["O", "2i", 0.0431, 0.8911, 0.7302], ["O", "2i", 0.1215, 0.4906, 0.3284], ["O", "2i", 0.1207, 0.2952, 0.9725], ["O", "2i", 0.1949, 0.2877, 0.6155], ["O", "2i", 0.2917, 0.9362, 0.4164], ["O", "2i", 0.3028, 0.9594, 0.059], ["O", "2i", 0.4751, 0.6293, 0.1431], ["O", "2i", 0.4805, 0.7188, 0.6771]], "relaxed_in": "r²SCAN+rVV10", "starting_structure": "a measured one from the Crystallography Open Database"}, "ground_state": {"method": "r²SCAN+rVV10", "program": "dft", "energy_above_hull_meV_per_atom": 6, "band_gap_eV": 4.04, "band_gap_with_spin_orbit_eV": 3.99, "magnetic_order": "none"}, "notes_on_the_results": {"on_the_method": {"known_error": "In our tests on crystals other than halides to which it gave 4 to 6 eV, HSE06 missed 14 measured band gaps by 0.4 eV on average, nearly always too narrow, and 28 edges of absorption by as much, either way."}}, "run_times": {"this_property": ["HSE06 single point with band energies, 2 runs (28 atoms): 42 s (18 k-points, bands at 10 k-points) and 49 s (12 k-points, bands at 1 k-point) on 16 vCPUs (AMD EPYC).", "HSE06+SOC single point with band energies (28 atoms, 12 k-points, bands at 1 k-point): 1.9 min on 32 vCPUs (AMD EPYC).", "Together these used 84 vCPU-minutes."]}}